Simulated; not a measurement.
{"formula": "LiBa2GaSe4", "space_group": "P2_1/m", "property": "electric field gradients and quadrupole couplings", "method": {"name": "r²SCAN+rVV10", "program": "dft", "known_error": "In our tests on 74 crystals, 83 quadrupole couplings of various elements lay typically 10% from the measured ones, and within 25% four times in five, though small ones can be far off."}, "notes": ["The gradients are for atoms at rest. Vzz is the tensor's principal value of largest size. A coupling is the size of eQVzz/h, for the isotope's tabulated quadrupole moment Q (Stone, IAEA, INDC(NDS)-0833, 2021). A site's number counts its element's sites in the structure's order.", "The remaining notes are on the crystal's structure and ground state.", "The gap in r²SCAN+rVV10 is typically 20 to 30% too narrow, by our tests."], "structure": {"cell": {"a": 7.503, "b": 7.267, "c": 8.558, "beta": 106.6}, "sites": [["Li", "2e", 0.2278, 0.25, 0.3061], ["Ba", "2e", 0.7499, 0.25, 0.4384], ["Ba", "2e", 0.7615, 0.25, 0.9396], ["Ga", "2e", 0.2274, 0.25, 0.8059], ["Se", "2e", 0.4044, 0.25, 0.0892], ["Se", "2e", 0.4079, 0.25, 0.6122], ["Se", "4f", 0.0111, -0.0003, 0.7479]], "relaxed_in": "r²SCAN+rVV10", "starting_structure": "a guess, made by putting other elements into another crystal's structure, and relaxing or resizing it with learned potentials"}, "values": {"sites": {"Li": {"Vzz_1e21_V_per_m2": -0.115, "asymmetry": 0.07, "isotope": "7Li", "quadrupole_coupling_size_MHz": 0.111, "highest_NQR_line_MHz": 0.055}, "Ba1": {"Vzz_1e21_V_per_m2": -2.83, "asymmetry": 0.29, "isotope": "137Ba", "quadrupole_coupling_size_MHz": 16.1, "highest_NQR_line_MHz": 8.18}, "Ba2": {"Vzz_1e21_V_per_m2": 4.18, "asymmetry": 0.78, "isotope": "137Ba", "quadrupole_coupling_size_MHz": 23.8, "highest_NQR_line_MHz": 13.1}, "Ga": {"Vzz_1e21_V_per_m2": 1.26, "asymmetry": 0.59, "Vzz_axis": "along b", "isotope": "69Ga", "quadrupole_coupling_size_MHz": 5.22, "highest_NQR_line_MHz": 2.76}, "Se1": {"Vzz_1e21_V_per_m2": 23.3, "asymmetry": 0.02}, "Se2": {"Vzz_1e21_V_per_m2": 22.0, "asymmetry": 0.11}, "Se3": {"Vzz_1e21_V_per_m2": 18.5, "asymmetry": 0.09}}}, "ground_state": {"method": "r²SCAN+rVV10", "program": "dft", "energy_above_hull_meV_per_atom": 5, "magnetic_order": "none"}, "notes_on_the_results": {"notes": ["By Löwdin's projections, Ga's p orbital along the axis of Vzz holds 0.58 electrons, and the two across it 0.60 each on average. These counts move charge from anions to cations, so they compare only between sites with like neighbours, and to about 0.03 electron. In our tests an imbalance of under 0.2 electron followed the gradient poorly."]}, "run_times": {"this_property": ["r²SCAN+rVV10 single point with electric field gradients (16 atoms, 90 k-points): 14 s on 16 vCPUs (Intel Xeon).", "r²SCAN+rVV10 single point (16 atoms, 90 k-points): 19 s on 16 vCPUs (Intel Xeon).", "Together these used 8.8 vCPU-minutes."]}}